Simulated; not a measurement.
{"material": "amorphous Hf₅₈La₃₄Sr₈ oxide", "nominal_atomic_percent": {"Hf": 21.09, "La": 12.36, "O": 63.64, "Sr": 2.91}, "how_its_cells_were_made": "The learned potential PET-MAD-S 1.6 cooled 6 melts of about 99 atoms (starting temperature 4500 K) at 98 to 99 K/ps, with its pressure corrected to DFT's, to 45% of their starting temperature, and then to 300 K in a few ps. VASP, in r²SCAN+rVV10 without spin, then relaxed each glass's atoms and volume at 0 K. Springs kept the hot anions from pairing. So fast a quench leaves more disorder than a real glass has, and the composition may really crystallise or unmix.", "cell": "Number 4 of 6. One cell's values scatter about the glass's.", "atoms_in_the_cell": {"Hf": 20, "La": 12, "O": 61, "Sr": 3}, "structure": {"method": "A learned potential's quench, last relaxed in r²SCAN+rVV10 by our DFT code.", "cubic_cell_side_angstrom": 11.109, "positions_angstrom": {"Hf": [[0.05, 0.9, 9.94], [6.77, 5.17, 7.46], [5.25, 2.75, 2.36], [0.96, 2.73, 7.56], [3.0, 5.14, 7.88], [9.84, 9.89, 1.03], [5.09, 8.3, 7.98], [2.72, 0.68, 1.61], [8.18, 11.09, 4.21], [9.74, 9.25, 8.92], [1.97, 0.8, 4.54], [6.92, 8.18, 2.8], [0.58, 5.09, 4.98], [10.47, 6.81, 2.65], [3.48, 0.12, 7.88], [2.71, 4.92, 2.66], [2.75, 3.34, 10.88], [10.63, 10.83, 6.35], [4.56, 6.23, 4.85], [8.04, 1.72, 1.16]], "La": [[4.92, 10.15, 4.72], [4.92, 2.77, 5.62], [1.67, 8.13, 9.73], [1.66, 8.02, 6.2], [6.03, 2.86, 9.81], [5.59, 10.48, 0.25], [4.78, 6.29, 10.97], [2.55, 8.44, 2.22], [8.05, 6.99, 10.44], [7.29, 0.4, 7.6], [10.96, 2.83, 2.2], [8.57, 7.67, 5.75]], "O": [[10.67, 2.61, 9.09], [6.62, 7.2, 7.36], [5.72, 8.51, 9.9], [3.78, 6.67, 3.04], [10.09, 7.3, 9.37], [4.04, 4.29, 1.22], [8.94, 0.89, 5.98], [1.48, 1.69, 0.18], [0.56, 1.49, 5.91], [1.46, 4.29, 0.97], [4.14, 4.26, 9.62], [8.29, 5.34, 6.31], [8.93, 1.54, 3.09], [1.53, 3.68, 3.8], [9.21, 3.34, 0.83], [1.27, 6.3, 3.07], [3.07, 9.3, 8.23], [2.96, 10.44, 3.34], [8.23, 9.95, 2.24], [6.49, 0.74, 5.23], [9.93, 0.17, 8.4], [11.01, 4.05, 6.5], [4.21, 4.33, 3.93], [1.53, 6.5, 8.13], [0.03, 9.13, 7.47], [3.64, 1.74, 3.25], [6.63, 3.32, 0.95], [4.06, 6.72, 8.71], [1.28, 10.23, 5.37], [7.28, 0.96, 10.52], [2.72, 7.07, 0.32], [3.1, 10.16, 0.56], [3.52, 0.74, 5.95], [9.7, 6.18, 0.96], [0.09, 9.92, 10.39], [6.74, 6.84, 1.24], [8.73, 7.34, 3.35], [6.54, 3.27, 3.8], [2.82, 3.25, 6.97], [5.31, 10.19, 7.23], [10.9, 6.96, 5.11], [9.93, 0.74, 0.57], [0.03, 8.62, 1.91], [6.34, 6.75, 4.18], [10.1, 4.74, 3.61], [6.28, 0.97, 2.08], [1.71, 3.99, 9.17], [1.64, 0.88, 8.51], [5.27, 9.16, 2.25], [7.01, 5.13, 9.45], [8.61, 9.27, 10.72], [2.45, 5.77, 5.72], [4.8, 0.98, 9.0], [4.08, 1.83, 0.54], [8.26, 9.35, 7.62], [4.17, 8.01, 5.83], [6.71, 3.03, 7.37], [7.08, 9.32, 4.54], [9.67, 9.88, 4.89], [1.01, 0.87, 2.75], [4.92, 5.06, 6.58]], "Sr": [[8.74, 3.2, 5.34], [10.71, 4.83, 10.17], [7.83, 4.95, 2.45]]}}, "density": {"method": "The volume that VASP's r²SCAN+rVV10 gave after the learned potential's quench.", "known_error": "It was 4% from the measured density (root mean square) in 45 oxide glasses and dense films.", "g_per_cm3": 7.84}, "thermal_conductivity": {"method": "Calculated by the harmonic theory of Allen and Feldman, in r²SCAN+rVV10 without spin, by our plane-wave PAW DFT code. That relaxed the cell's atoms again at its volume, to 0.003 eV/Å, and found its force constants by perturbation theory, at 500 eV and Γ. They were interpolated to 4×4×4 wavevectors, with the long-ranged forces of the Born charges. A mode's diffusivity sums its couplings to the others by the heat flux, and we gave that sum's delta function a Gaussian's standard deviation of 1 meV, which is four spacings of the lower half of the modes. The modes have Bose–Einstein statistics, and the structure is frozen at every temperature. Anharmonicity, the long free paths of sound waves, any electrons' heat and a film's interfaces are left out.", "known_error": "It usually reads low, and it failed its check on films. For about 55 bulk oxide glasses at room temperature, it gave a median 0.8 of the measured value, and 0.65 to 1.1 for eight in ten. About a quarter of those were measured as diffusivities, which we multiplied by our own heat capacities. For 19 oxide and nitride films the median was 0.8 too, but that range was 0.5 to 1.6, and it predicted the changes between one laboratory's films no better than assuming none. In–Zn and In–Ga–Zn oxides read 0.45 to 0.75, and no oxide of Hf or Zr could be checked. Other temperatures are nearly unchecked, and the cold values can be much lower still, as Si₃N₄'s was at 100 K.", "at_300_k_w_per_m_k": 0.734, "along_x_y_and_z_at_300_k_w_per_m_k": [0.709, 0.782, 0.712], "by_temperature_w_per_m_k": {"100 K": 0.395, "150 K": 0.528, "200 K": 0.623, "250 K": 0.689, "300 K": 0.734, "400 K": 0.789, "500 K": 0.819, "600 K": 0.836}}, "dielectric_response": {"method": "Perturbation theory in r²SCAN+rVV10 by our DFT code, on a shifted 2×2×2 mesh, with the ions' part from the harmonic modes at Γ. One soft mode can dominate that part in a cell.", "known_error": "These weren't themselves checked against measurements. In 356 oxide cells both constants were a median 2% above those of a method in VASP, whose static constant erred by about 25% against measured oxides. That one was 1.6 to 1.8 times too high for five of nine films with much La or Zr, and only 0.4 to 0.6 of the four highest measured constants, those of Nb₂O₅, SrTa₂O₆, LaLuO₃ and a bismuth borate.", "electronic_dielectric_constant": 4.16, "static_dielectric_constant": 27.4, "mean_born_charges_e": {"Hf": 4.71, "La": 4.18, "O": -2.5, "Sr": 2.65}}, "run_times": ["r²SCAN+rVV10 relaxation, perturbation theory with a field and Allen–Feldman sums in our DFT code (96 atoms): 772 s on 16 vCPUs (AMD EPYC)."]}